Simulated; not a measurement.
{"formula": "MnPd3", "space_group": "Pm-3m", "property": "orbital make-up of the electronic states", "method": {"name": "r²SCAN, with Löwdin's projections of the states", "program": "our DFT code", "known_error": "In our tests on 61 crystals, our DFT code and VASP agreed within 0.05 eV on a centre and 1 point on a share nine times in ten, but another choice of orbitals often changes a share by 10 to 60% of itself, and typically moves a centre by 0.1 eV, or by 0.3 for an early metal's d and 0.7 for a metal's p."}, "notes": ["Our DFT code projects the states on free atoms' orbitals, made orthogonal by Löwdin's method, and our own script averages over energy, so counts and shares are approximate.", "A shell's centre is the mean energy of the middle 80% of its filled states, over all its element's atoms, and its marks are the means around their 10% and 90% points. Its count includes its share of the bonds, so a formally empty shell has one too.", "Energies are from the Fermi level, and states are counted down to −12 eV. A shell may have gaps between its marks, so its centre is a mean and needn't be a level. Weight in a distant band can pull a mark far out, and the centre too.", "Densities of states are of both spins, and are converged to about 5%, except beside narrow peaks and in dips. Those at the Fermi level are averaged over about 0.1 eV, so beside a steep edge they take in its tail.", "The rest of the states lies in shells that aren't named, such as most elements' outer s, or in no orbital, as between the atoms. Most metals' empty p shells aren't projected on, so their neighbours' counts and shares take in part of that weight.", "The remaining notes are on the crystal's structure and ground state.", "r²SCAN can give a metal moments that are too large, or that the real one lacks, and can choose the wrong order."], "caution": "The crystal's structure or ground state is in some doubt; see the notes after the results.", "structure": {"cell": {"a": 3.901}, "sites": [["Mn", "1a", 0, 0, 0], ["Pd", "3c", 0, 0.5, 0.5]], "relaxed_in": "r²SCAN", "starting_structure": "a calculated one from the Open Quantum Materials Database"}, "values": {"filled_shells": {"Mn 3d": {"electrons_per_atom": 5.4, "centre_eV": -2.98, "lower_mark_eV": -4.7, "upper_mark_eV": -1.1}, "Pd 4d": {"electrons_per_atom": 9.4, "centre_eV": -2.7, "lower_mark_eV": -4.7, "upper_mark_eV": -0.8}}, "states_at_the_fermi_level_per_eV_per_atom": 0.79, "mean_states_per_eV_per_atom_in_ranges_from_the_fermi_level": {"−1.5 to 0 eV": 1.41, "−0.3 to 0 eV": 0.98, "0 to 0.3 eV": 0.57, "0 to 1.5 eV": 0.32}, "shares_at_the_fermi_level_percent": {"Pd 4d": 79, "Mn 3d": 5, "the rest": 16}, "states_at_the_fermi_level_per_eV_per_atom_of_its_element": {"Mn 3d": 0.17, "Pd 4d": 0.83}}, "ground_state": {"method": "r²SCAN", "program": "our DFT code", "energy_above_hull_meV_per_atom": 0, "magnetic_order": "antiferromagnetic", "kind_of_order_is_decided_in_this_method": false}, "notes_on_the_results": {"notes": ["Within 1.5 eV of the Fermi level the density of states, per eV and atom and averaged over about 0.1 eV, is highest (2.02) at the lower end of that range. Within 1.5 eV of the Fermi level it is lowest (0.18) at the upper end of that range.", "The remaining notes are on the crystal's structure and ground state.", "The magnetic order is undecided, since the lowest states are too close to rank with confidence."]}, "run_times": {"this_property": ["Our DFT code, r²SCAN single point with density of states (16 atoms, 243 k-points, 1,445-point k-mesh for the density of states, spin-polarised): 40 s on 16 vCPUs (AMD EPYC)."]}}